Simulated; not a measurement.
{"molecule": "Ta(NtBu)(NMe2)", "what": "How (tert-butylimido)(dimethylamido)tantalum ionises, takes up an electron and breaks into ions, in the gas", "formula": "C6H15N2Ta", "ligands": {"NtBu": "tert-butylimido", "NMe2": "dimethylamido"}, "about": "Each species is calculated as one molecule in vacuum, in its lowest form found. Molecules are chosen to fill series, and some have never been made.", "series": ["The ions of M(NtBu)(NMe2), in the gas", "The ions of Ta(NtBu)X, in the gas", "The ions of Ta(NtBu)(NMe2)ₙ, in the gas", "Ions by the loss of NtBu from M(NtBu)(NMe2), in the gas", "Ions by the loss of NtBu from Ta(NtBu)X, in the gas", "Ions by the loss of NtBu from Ta(NtBu)(NMe2)ₙ, in the gas", "Ions by the loss of NMe2 from M(NtBu)(NMe2), in the gas", "Ions by the loss of X from Ta(NtBu)X, in the gas", "Ions by the loss of NMe2 from Ta(NtBu)(NMe2)ₙ, in the gas"], "method": {"program": "PySCF 2.15.1, with density fitting. Our own code converges most of its orbitals, by direct minimisation, moves the atoms, and does some of its sums in a faster order.", "structures": "Relaxed in ωB97X-D3(BJ) and def2-TZVP (def2-SVP on C and H past 12 atoms), with core potentials beyond Kr, and with diffuse s and p functions for an anion. Differences of its forces gave the harmonic vibrations. Hirshfeld's charges and spins rest on spherical, spin-restricted Hartree–Fock atoms in their ground configurations, with fractional fillings.", "search": "A neutral's shapes, conformers and spins were searched with the learned potential OrbMol-v2, and then with DFT. Each ion was relaxed in its likely spins, first in def2-SVP, from the neutral's structure, from forms that the potential proposed and, with up to 8 atoms, from stretched and bent ones. NMe2⁺ also started with a hydrogen moved on to the radical's N, O or S. An ion is given in the lowest form that any start reached, even if its bonds changed. Other isomers weren't searched for, and may lie lower.", "energies": "Differences of single points on those structures, with all electrons and scalar relativity (X2C), in x2c-TZVPPall with diffuse s, p and d functions (on H, x2c-TZVPall with a diffuse s). Each electronic state is the lowest found in ωB97X-D3(BJ), and the other methods start from it. Open shells are unrestricted, and so is a singlet where that was found to lower it. The main method is ωB97M-V, whose VV10 term is added after convergence, and B2GP-PLYP is a double hybrid. Each species has the spin that is lowest in ωB97M-V, unless all three other functionals put another lower. PBE0, and r²SCAN more so, tend to spread a hole or an extra electron too widely, which makes such ions too stable. An anion counts only if it holds its electron, in ωB97M-V and at its own structure, since the energy of one that doesn't depends on the basis.", "shared_terms": "Every method's value includes the same spin–orbit shift, from two-component X2C with Boettger's screening, in a split-valence basis, with 30% exact and 70% non-collinear Slater exchange, whose spin part is scaled where a transition metal's spin would otherwise change. In tests that scaling itself lowered a state by up to 0.14 eV (2% of an ionisation energy), and which states had it isn't recorded. The shift can also miss much of a degenerate level's lowering, which matters most in small radicals of heavy metals. Adiabatic values and thresholds are for 0 K, with the same unscaled zero-point energies. Vertical ones have none. An affinity is positive where the anion lies below the neutral.", "neutrals_whose_search_was_refined_in_PBE0-D3(BJ)_in_dft": ["Ta(NtBu)(NMe2)", "Ta(NMe2)", "NMe2"]}, "checks_against_measurements": ["On 24 measured vertical ionisation energies of transition metals' compounds (d⁰ and d¹⁰ halides and oxides, metallocenes and two carbonyls), ωB97M-V is off by a mean of 0.22 eV (2.3%), which passes the limit of 5% that was set beforehand, as do its trends. It had no case like this one, so this counts as unchecked.", "On 23 measured adiabatic ionisation energies of transition metals' compounds (small oxides, carbonyls, Cp compounds and three monofluorides), ωB97M-V is off by a mean of 0.22 eV (2.9%), which passes the limit of 5% that was set beforehand, as do its trends. It had no case like this one, so this counts as unchecked.", "On 36 measured adiabatic electron affinities of transition metals' compounds (mostly oxides and carbonyls, with only two halides), ωB97M-V is off by a mean of 0.20 eV (9.8%), which passes the limit of 12% that was set beforehand, as do its trends. It had no case like this one, so this counts as unchecked.", "On 14 measured vertical detachment energies (two thirds of them of metal halides' closed-shell anions), ωB97M-V is off by a mean of 0.13 eV (2.7%), but that is too few to judge. It gave no value for 1 more. Its mean signed error is -2.0%, and its largest is 0.22 eV. Its differences between related molecules are 17% off, and 5 of the 5 that are clearly not zero have the right sign. The other methods' mean errors are PBE0-D3(BJ) 11.1% on 14, r²SCAN-D4 15.0% on 14, B2GP-PLYP-D3(BJ) 5.4% on 14, CCSD(T) 1.2% on 14.", "On 16 measured thresholds of dissociative ionisation (of halomethanes, three hydrides and three carbonyls), ωB97M-V is off by a mean of 0.25 eV (2.1%), which passes the limit of 3% that was set beforehand, as do its trends. It had no case like this one, so this counts as unchecked.", "Vertical affinities and the other thresholds have no check of their own."], "check_of_the_search": "120 of these molecules, of up to 25 atoms, were drawn at random and calculated again from other starts, with twice the search. Of 63 main-group ones, 59 kept their ionisation energies and adiabatic affinity within 0.05 eV (about 0.5% of an ionisation energy), and in 1 a value changed by over 0.2 eV or only one search found the ion. Of 57 with a transition metal, 54 kept their ionisation energies and adiabatic affinity within 0.05 eV (about 0.5% of an ionisation energy), and in none a value changed by over 0.2 eV or only one search found the ion.", "check_in_a_second_code": "Psi4 1.11 repeated ωB97M-V's single points for 56 small molecules drawn at random, from its own first guess and with no search for the electronic state. Of 99 adiabatic ionisation energies and affinities, 88 agree within 0.02 eV (about 0.2% of an ionisation energy, or 1% of an affinity), and 9 differ by over 0.1 eV. In 8 of those Psi4's total energies are the higher, as they would be if it stopped in a higher state. The median difference is 0.3 meV. ", "doubts": ["Some of these results are doubtful; see the notes after them."], "ionisation": {"vertical_ionisation_energy": {"eV": {"ωB97M-V": 6.22, "PBE0-D3(BJ)": 5.96, "r²SCAN-D4": 5.89, "B2GP-PLYP-D3(BJ)": 6.02}, "agreement": "They agree on its sign, and span 0.33 eV (5% of ωB97M-V's).", "of_which_eV": {"spin–orbit": 0.08}}, "adiabatic_ionisation_energy": {"eV": {"ωB97M-V": 6.11, "PBE0-D3(BJ)": 5.87, "r²SCAN-D4": 5.8, "B2GP-PLYP-D3(BJ)": 5.93}, "agreement": "They agree on its sign, and span 0.31 eV (5% of ωB97M-V's).", "of_which_eV": {"zero-point": 0.03, "spin–orbit": 0.07}}, "the_ion's_relaxation_from_the_neutral's_structure_in_ωB97M-V_eV": -0.12, "the_orbital_that_is_emptied_in_ωB97M-V": {"percent_on": {"Ta 6s": 57, "Ta 5d": 33, "beyond the free atoms' filled and partly filled shells": 5}, "rms_radius_Å": 1.8, "without_that_electron_it_is_a": "doublet"}}, "attachment": {"vertical_electron_affinity": {"eV": {"ωB97M-V": 0.37, "PBE0-D3(BJ)": 0.4, "r²SCAN-D4": 0.43, "B2GP-PLYP-D3(BJ)": 0.26}, "agreement": "They agree on its sign, and span 0.17 eV (46% of ωB97M-V's).", "of_which_eV": {"spin–orbit": 0.09}}, "adiabatic_electron_affinity": {"eV": {"ωB97M-V": 0.67, "PBE0-D3(BJ)": 0.58, "r²SCAN-D4": 0.57, "B2GP-PLYP-D3(BJ)": 0.48}, "agreement": "They agree on its sign, and span 0.19 eV (28% of ωB97M-V's).", "of_which_eV": {"zero-point": 0.07, "spin–orbit": 0.05}}, "anion's_vertical_detachment_energy": {"eV": {"ωB97M-V": 1.13, "PBE0-D3(BJ)": 1.05, "r²SCAN-D4": 1.01, "B2GP-PLYP-D3(BJ)": 1.09}, "agreement": "They agree on its sign, and span 0.12 eV (11% of ωB97M-V's).", "of_which_eV": {"spin–orbit": 0.14}}, "the_ion's_relaxation_from_the_neutral's_structure_in_ωB97M-V_eV": -0.26, "the_extra_electron's_orbital_in_the_relaxed_anion_in_ωB97M-V": {"percent_on": {"Ta 5d": 90, "Ta 6s": 7}, "rms_radius_Å": 1.5, "note": "One of the two states is a broken-symmetry singlet, which can make this orbital too local.", "without_that_electron_it_is_a": "singlet"}}, "breaking": {"a_threshold_is": "The least energy that an electron has to bring, for two parts at rest in their lowest forms. An ion can appear later than that, since no barrier or rate of breaking is calculated, and attachment happens only at the molecule's resonances, which aren't calculated either. A negative threshold means that the step gives out energy. To break a bond into neutrals or an ion pair, an electron usually has to excite the molecule first, which can take several eV more than the energy given. Only the breaks that are listed were calculated, and another, such as one within a ligand or the loss of H2 or HX, may need less.", "breaks": [{"parts": [{"species": "Ta(NMe2)", "name": "(dimethylamido)tantalum", "spins": {"Ta(NMe2)": "triplet", "Ta(NMe2)⁺": "quartet", "Ta(NMe2)⁻": "quartet"}, "in_ωB97M-V_eV": {"adiabatic ionisation energy": 6.66, "adiabatic electron affinity": 0.16}}, {"species": "NtBu", "name": "tert-butylnitrene", "spins": {"NtBu": "triplet", "NtBu⁺": "doublet", "NtBu⁻": "doublet"}, "in_ωB97M-V_eV": {"adiabatic ionisation energy, to NtBu⁺ (rearranged)": 6.0, "adiabatic electron affinity": 0.28}, "notes": ["NtBu⁺ has 1 stretched or broken C–C bond (2.60 Å) and 1 new C–N contact at a bonding distance (1.42 Å)."]}], "thresholds": [{"bond dissociation energy at 0 K": "Ta(NtBu)(NMe2) → Ta(NMe2) + NtBu", "eV": {"ωB97M-V": 5.77, "PBE0-D3(BJ)": 5.8, "r²SCAN-D4": 5.76, "B2GP-PLYP-D3(BJ)": 6.28}, "agreement": "They agree on its sign, and span 0.52 eV (9% of ωB97M-V's).", "of_which_eV": {"zero-point": -0.11, "spin–orbit": -0.17}}, {"dissociative ionisation": "e⁻ + Ta(NtBu)(NMe2) → Ta(NMe2)⁺ + NtBu + 2 e⁻", "eV": {"ωB97M-V": 12.43, "PBE0-D3(BJ)": 12.15, "r²SCAN-D4": 12.13, "B2GP-PLYP-D3(BJ)": 12.79}, "agreement": "They agree on its sign, and span 0.66 eV (5% of ωB97M-V's).", "of_which_eV": {"zero-point": -0.11, "spin–orbit": 0.08}, "dissociation_energy_of_Ta(NtBu)(NMe2)⁺_into_these_in_ωB97M-V_eV": 6.31}, {"dissociative ionisation": "e⁻ + Ta(NtBu)(NMe2) → Ta(NMe2) + NtBu⁺ (rearranged) + 2 e⁻", "eV": {"ωB97M-V": 11.77, "PBE0-D3(BJ)": 11.72, "r²SCAN-D4": 11.66, "B2GP-PLYP-D3(BJ)": 12.29}, "agreement": "They agree on its sign, and span 0.63 eV (5% of ωB97M-V's).", "of_which_eV": {"zero-point": -0.11, "spin–orbit": -0.17}, "dissociation_energy_of_Ta(NtBu)(NMe2)⁺_into_these_in_ωB97M-V_eV": 5.65}, {"dissociative attachment": "e⁻ + Ta(NtBu)(NMe2) → Ta(NMe2)⁻ + NtBu", "eV": {"ωB97M-V": 5.61, "PBE0-D3(BJ)": 5.53, "r²SCAN-D4": 5.56, "B2GP-PLYP-D3(BJ)": 6.2}, "agreement": "They agree on its sign, and span 0.67 eV (12% of ωB97M-V's).", "of_which_eV": {"zero-point": -0.15, "spin–orbit": 0.07}, "dissociation_energy_of_Ta(NtBu)(NMe2)⁻_into_these_in_ωB97M-V_eV": 6.28}, {"dissociative attachment": "e⁻ + Ta(NtBu)(NMe2) → Ta(NMe2) + NtBu⁻", "eV": {"ωB97M-V": 5.49, "PBE0-D3(BJ)": 5.6, "r²SCAN-D4": 5.48, "B2GP-PLYP-D3(BJ)": 6.04}, "agreement": "They agree on its sign, and span 0.56 eV (10% of ωB97M-V's).", "of_which_eV": {"zero-point": -0.19, "spin–orbit": -0.17}, "dissociation_energy_of_Ta(NtBu)(NMe2)⁻_into_these_in_ωB97M-V_eV": 6.16}, {"ion pair": "e⁻ + Ta(NtBu)(NMe2) → Ta(NMe2)⁻ + NtBu⁺ (rearranged) + e⁻", "eV": {"ωB97M-V": 11.61, "PBE0-D3(BJ)": 11.46, "r²SCAN-D4": 11.46, "B2GP-PLYP-D3(BJ)": 12.21}, "agreement": "They agree on its sign, and span 0.75 eV (6% of ωB97M-V's).", "of_which_eV": {"zero-point": -0.15, "spin–orbit": 0.07}}]}, {"parts": [{"species": "Ta(NtBu)", "name": "(tert-butylimido)tantalum", "spins": {"Ta(NtBu)": "doublet", "Ta(NtBu)⁺": "singlet", "Ta(NtBu)⁻": "triplet"}, "in_ωB97M-V_eV": {"adiabatic ionisation energy": 6.89, "adiabatic electron affinity": 0.41}}, {"species": "NMe2", "name": "dimethylaminyl radical", "spins": {"NMe2": "doublet", "NMe2⁺": "singlet", "NMe2⁻": "singlet"}, "in_ωB97M-V_eV": {"adiabatic ionisation energy, to NMe2⁺ (rearranged)": 5.76, "adiabatic electron affinity": 0.47}, "notes": ["NMe2⁺ has 1 stretched or broken C–H bond (1.97 Å) and 1 new N–H contact at a bonding distance (1.02 Å).", "In the search's def2-SVP, the lowest form with the neutral's bonds is a triplet 3.2 eV higher, which may not be a minimum."]}], "thresholds": [{"bond dissociation energy at 0 K": "Ta(NtBu)(NMe2) → Ta(NtBu) + NMe2", "eV": {"ωB97M-V": 3.66, "PBE0-D3(BJ)": 3.69, "r²SCAN-D4": 3.75, "B2GP-PLYP-D3(BJ)": 3.85}, "agreement": "They agree on its sign, and span 0.19 eV (5% of ωB97M-V's).", "of_which_eV": {"zero-point": -0.12, "spin–orbit": -0.09}}, {"dissociative ionisation": "e⁻ + Ta(NtBu)(NMe2) → Ta(NtBu)⁺ + NMe2 + 2 e⁻", "eV": {"ωB97M-V": 10.55, "PBE0-D3(BJ)": 10.43, "r²SCAN-D4": 10.39, "B2GP-PLYP-D3(BJ)": 10.63}, "agreement": "They agree on its sign, and span 0.24 eV (2% of ωB97M-V's).", "of_which_eV": {"zero-point": -0.11, "spin–orbit": 0.05}, "dissociation_energy_of_Ta(NtBu)(NMe2)⁺_into_these_in_ωB97M-V_eV": 4.43}, {"dissociative ionisation": "e⁻ + Ta(NtBu)(NMe2) → Ta(NtBu) + NMe2⁺ (rearranged) + 2 e⁻", "eV": {"ωB97M-V": 9.42, "PBE0-D3(BJ)": 9.57, "r²SCAN-D4": 9.74, "B2GP-PLYP-D3(BJ)": 9.59}, "agreement": "They agree on its sign, and span 0.32 eV (3% of ωB97M-V's).", "of_which_eV": {"zero-point": 0.03, "spin–orbit": -0.09}, "dissociation_energy_of_Ta(NtBu)(NMe2)⁺_into_these_in_ωB97M-V_eV": 3.3}, {"dissociative attachment": "e⁻ + Ta(NtBu)(NMe2) → Ta(NtBu)⁻ + NMe2", "eV": {"ωB97M-V": 3.25, "PBE0-D3(BJ)": 3.14, "r²SCAN-D4": 3.12, "B2GP-PLYP-D3(BJ)": 3.63}, "agreement": "They agree on its sign, and span 0.51 eV (16% of ωB97M-V's).", "of_which_eV": {"zero-point": -0.16, "spin–orbit": 0.07}, "dissociation_energy_of_Ta(NtBu)(NMe2)⁻_into_these_in_ωB97M-V_eV": 3.92}, {"dissociative attachment": "e⁻ + Ta(NtBu)(NMe2) → Ta(NtBu) + NMe2⁻", "eV": {"ωB97M-V": 3.2, "PBE0-D3(BJ)": 3.29, "r²SCAN-D4": 3.35, "B2GP-PLYP-D3(BJ)": 3.39}, "agreement": "They agree on its sign, and span 0.19 eV (6% of ωB97M-V's).", "of_which_eV": {"zero-point": -0.2, "spin–orbit": -0.09}, "dissociation_energy_of_Ta(NtBu)(NMe2)⁻_into_these_in_ωB97M-V_eV": 3.86}, {"ion pair": "e⁻ + Ta(NtBu)(NMe2) → Ta(NtBu)⁻ + NMe2⁺ (rearranged) + e⁻", "eV": {"ωB97M-V": 9.01, "PBE0-D3(BJ)": 9.03, "r²SCAN-D4": 9.12, "B2GP-PLYP-D3(BJ)": 9.36}, "agreement": "They agree on its sign, and span 0.35 eV (4% of ωB97M-V's).", "of_which_eV": {"zero-point": -0.01, "spin–orbit": 0.07}}]}], "notes": ["In ωB97M-V the lowest dissociative ionisation here is e⁻ + Ta(NtBu)(NMe2) → Ta(NtBu) + NMe2⁺ (rearranged) + 2 e⁻, at 9.42 eV. It's the lowest in the other methods too.", "Of the thresholds given, the lowest whose ion keeps its own bonds is e⁻ + Ta(NtBu)(NMe2) → Ta(NtBu)⁺ + NMe2 + 2 e⁻, at 10.55 eV.", "In ωB97M-V the lowest dissociative attachment here is e⁻ + Ta(NtBu)(NMe2) → Ta(NtBu) + NMe2⁻, at 3.20 eV. Another is lower in PBE0-D3(BJ) and r²SCAN-D4."]}, "structures": [{"species": "Ta(NtBu)(NMe2)", "spin": "singlet", "⟨S²⟩_in_ωB97M-V": 0.05, "spins_relaxed": ["singlet", "triplet"], "electronic_energies_of_other_low_spins_over_this_one_eV": {"triplet": {"ωB97M-V": 0.54, "PBE0-D3(BJ)": 0.37, "r²SCAN-D4": 0.31, "B2GP-PLYP-D3(BJ)": 0.6}}, "in_ωB97X-D3(BJ)": {"parts": [{"part": "Ta", "count": 1, "Hirshfeld_charge_e": 0.28, "Hirshfeld_spin": 0.0}, {"part": "NtBu", "count": 1, "distances_Å": {"Ta–N": 1.743}, "Hirshfeld_charge_e": -0.25, "Hirshfeld_spin": 0.0}, {"part": "NMe2", "count": 1, "distances_Å": {"Ta–N": 1.943}, "Hirshfeld_charge_e": -0.03, "Hirshfeld_spin": 0.0}], "angles_degrees": {"N–Ta–N": [108]}, "zero_point_energy_eV": 5.694, "atoms_Å": "Ta 0.000 0.000 0.000; C 3.534 0.582 -1.575; C 2.215 0.219 -2.273; C 1.776 1.355 -3.208; C 2.378 -1.085 -3.066; N 1.196 0.028 -1.267; H 3.420 1.510 -0.994; H 4.339 0.728 -2.312; H 3.832 -0.220 -0.882; H 2.528 1.525 -3.997; H 1.647 2.292 -2.643; H 0.816 1.108 -3.684; H 1.428 -1.359 -3.550; H 2.672 -1.906 -2.394; H 3.150 -0.974 -3.845; C 0.695 2.990 0.651; N -0.025 1.750 0.843; C -1.010 1.792 1.919; H 0.005 3.816 0.400; H 1.414 2.874 -0.171; H 1.248 3.275 1.565; H -0.539 1.996 2.897; H -1.789 2.551 1.731; H -1.531 0.816 2.013"}}, {"species": "Ta(NtBu)(NMe2)⁺", "spin": "doublet", "⟨S²⟩_in_ωB97M-V": 0.76, "starts_relaxed": {"by the learned potential": 28, "by DFT": 3}, "in_ωB97X-D3(BJ)": {"parts": [{"part": "Ta", "count": 1, "Hirshfeld_charge_e": 0.85, "Hirshfeld_spin": 1.01}, {"part": "NtBu", "count": 1, "distances_Å": {"Ta–N": 1.722}, "Hirshfeld_charge_e": -0.03, "Hirshfeld_spin": -0.02}, {"part": "NMe2", "count": 1, "distances_Å": {"Ta–N": 1.893}, "Hirshfeld_charge_e": 0.18, "Hirshfeld_spin": 0.0}], "angles_degrees": {"N–Ta–N": [103]}, "zero_point_energy_eV": 5.724, "atoms_Å": "Ta 0.000 0.000 0.000; C 3.536 0.630 -1.532; C 2.225 0.283 -2.248; C 1.774 1.424 -3.168; C 2.363 -1.028 -3.033; N 1.196 0.084 -1.236; H 3.437 1.560 -0.952; H 4.338 0.773 -2.271; H 3.836 -0.179 -0.849; H 2.526 1.588 -3.955; H 1.656 2.363 -2.607; H 0.816 1.182 -3.652; H 1.414 -1.291 -3.525; H 2.660 -1.854 -2.368; H 3.134 -0.918 -3.810; C 0.803 2.972 0.552; N 0.064 1.736 0.753; C -0.934 1.774 1.829; H 0.111 3.791 0.297; H 1.519 2.837 -0.267; H 1.348 3.243 1.470; H -0.465 1.976 2.805; H -1.713 2.527 1.628; H -1.457 0.793 1.924"}}, {"species": "Ta(NtBu)(NMe2)⁻", "spin": "doublet", "⟨S²⟩_in_ωB97M-V": 0.76, "spins_relaxed": ["doublet", "quartet"], "starts_relaxed": {"by the learned potential": 56, "by DFT": 6}, "in_ωB97X-D3(BJ)": {"parts": [{"part": "Ta", "count": 1, "Hirshfeld_charge_e": -0.06, "Hirshfeld_spin": 0.99}, {"part": "NtBu", "count": 1, "distances_Å": {"Ta–N": 1.803}, "Hirshfeld_charge_e": -0.58, "Hirshfeld_spin": -0.01}, {"part": "NMe2", "count": 1, "distances_Å": {"Ta–N": 2.058}, "Hirshfeld_charge_e": -0.36, "Hirshfeld_spin": 0.02}], "angles_degrees": {"N–Ta–N": [135]}, "zero_point_energy_eV": 5.621, "atoms_Å": "Ta 0.000 0.000 0.000; C -0.774 1.290 3.792; C 0.125 0.196 3.186; C 1.548 0.333 3.759; C -0.441 -1.188 3.562; N 0.167 0.348 1.762; H -0.385 2.283 3.513; H -0.822 1.219 4.895; H -1.793 1.203 3.382; H 2.198 -0.443 3.325; H 1.965 1.314 3.479; H 1.559 0.238 4.861; H -1.456 -1.299 3.147; H 0.191 -1.978 3.123; H -0.486 -1.336 4.657; C -0.641 -1.502 -2.566; N -0.654 -1.597 -1.120; C -1.154 -2.872 -0.670; H -1.657 -1.609 -3.004; H 0.005 -2.278 -3.033; H -0.250 -0.518 -2.887; H -2.196 -3.059 -1.012; H -1.151 -2.913 0.431; H -0.536 -3.720 -1.041"}}], "notes_on_the_results": {"doubts": ["In the reference determinant of B2GP-PLYP-D3(BJ), Ta(NMe2) is a mixture of spins (⟨S²⟩ is 2.19, against 2.00 for a pure triplet), which makes B2GP-PLYP-D3(BJ) less sure.", "The doublet of Ta(NMe2)⁺ lies too close to its quartet to be sure of its spin.", "The methods disagree on the spin of Ta(NtBu)⁺: the triplet is lower in PBE0-D3(BJ) and r²SCAN-D4, by up to 0.06 eV. The relaxed Ta(NtBu)⁺ is taken as the singlet in every method.", "In ωB97M-V, Ta(NtBu)⁺ is a mixture of spins (⟨S²⟩ is 0.63, against 0.00 for a pure singlet), and no energy is corrected for that.", "In the reference determinant of B2GP-PLYP-D3(BJ), Ta(NtBu)⁻ is a mixture of spins (⟨S²⟩ is 2.39, against 2.00 for a pure triplet), which makes B2GP-PLYP-D3(BJ) less sure.", "In ωB97M-V, Ta(NtBu)(NMe2) at the anion's structure is a mixture of spins (⟨S²⟩ is 0.48, against 0.00 for a pure singlet), and no energy is corrected for that."]}, "run_times": ["ωB97X-D3(BJ) relaxations of a neutral species, with its vibrations, and its single points in four functionals and with spin–orbit coupling, and its ions at that structure, its Hartree–Fock orbitals and its dipole in small fields, in PySCF (24 atoms): 4,287 s on 16 vCPUs (Intel Xeon).", "search over the ions' shapes, conformers and spins, with the learned potential OrbMol-v2, 5 runs (9 to 24 atoms): 31 to 164 s each on 4 vCPUs (AMD EPYC).", "ωB97X-D3(BJ) relaxations of a cation, with its vibrations, and its single points in four functionals and with spin–orbit coupling, in PySCF (24 atoms): 1,462 s on 16 vCPUs (AMD EPYC).", "ωB97X-D3(BJ) relaxations of an anion, with its vibrations, and its single points in four functionals and with spin–orbit coupling, in PySCF (24 atoms): 3,340 s on 16 vCPUs (AMD EPYC).", "ωB97X-D3(BJ) relaxations of a neutral species, with its vibrations, and its single points in four functionals and with spin–orbit coupling, and its ions at that structure, its Hartree–Fock orbitals and its dipole in small fields, in PySCF, 3 runs (9 to 14 atoms): 333 to 2,216 s each on 4 vCPUs (AMD EPYC).", "ωB97X-D3(BJ) relaxations of a cation, with its vibrations, and its single points in four functionals and with spin–orbit coupling, in PySCF, 3 runs (9 to 14 atoms): 185 to 1,199 s each on 4 vCPUs (AMD EPYC, Intel Xeon).", "ωB97X-D3(BJ) relaxations of an anion, with its vibrations, and its single points in four functionals and with spin–orbit coupling, in PySCF, 3 runs (9 to 14 atoms): 236 to 1,704 s each on 4 vCPUs (AMD EPYC).", "search over shapes, conformers and spins, with the learned potential OrbMol-v2, 2 runs (14 to 15 atoms): 24 to 44 s each on 4 vCPUs (AMD EPYC).", "ωB97X-D3(BJ) relaxations of a neutral species, with its vibrations, and its single points in four functionals and with spin–orbit coupling, and its ions at that structure, its Hartree–Fock orbitals and its dipole in small fields, in PySCF (15 atoms): 1,740 s on 8 vCPUs (AMD EPYC).", "ωB97X-D3(BJ) relaxations of a cation, with its vibrations, and its single points in four functionals and with spin–orbit coupling, in PySCF (15 atoms): 1,003 s on 8 vCPUs (AMD EPYC).", "ωB97X-D3(BJ) relaxations of an anion, with its vibrations, and its single points in four functionals and with spin–orbit coupling, in PySCF (15 atoms): 1,563 s on 8 vCPUs (AMD EPYC).", "a repeat of two charges' ωB97M-V single points, for the orbital between them, in PySCF, 3 runs (24 atoms): 89 to 471 s each on 16 vCPUs (AMD EPYC, Intel Xeon)."]}